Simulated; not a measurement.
{"formula": "CaZnF4", "space_group": "I4_1/a", "property": "Seebeck coefficient against doping and temperature", "of": {"carriers": "electrons"}, "method": {"name": "Boltzmann equation at a constant relaxation time, on r²SCAN's bands with spin–orbit coupling", "program": "The DFT code and BoltzTraP2 26.3.1"}, "notes": ["BoltzTraP2 interpolated the bands from 81 k-points that symmetry leaves distinct, and misses further points near the edges by about 1 meV.", "Each mass is that of one parabolic band with as many electrons and the same conductivity or Seebeck coefficient.", "The values without an axis are for grains of all orientations side by side.", "While one sign of carrier conducts, the coefficient depends on how the relaxation time changes with energy, and not on its length. The second set of values has scattering in proportion to the density of states, which in doped crystals missed measurements by more, nearly always falling short, and sometimes had the wrong sign.", "The highest power factor is sought among the dopings of 10¹⁷ to 10²¹ per cm³ that give the coefficient the carriers' own sign, and leave the Fermi level within 0.5 eV of the gap.", "Doping only moves the Fermi level in the static crystal's bands, which is crude at 10²¹ per cm³. Phonon drag and polarons are left out, and whether the crystal can be so doped or so heated isn't calculated.", "The remaining notes are on the crystal's structure and ground state.", "The gap of a halide in r²SCAN is typically 25 to 35% too narrow, by our tests."], "caution": "Some of these results are doubtful; see the notes after them.", "values": {"net_doping_per_cm3": [1e+18, 1e+19, 1e+20, 1e+21], "seebeck_coefficient_microvolt_per_K": {"300 K": [-422, -230, -78, null], "600 K": [-512, -316, -138, null], "900 K": [-565, -368, -181, null]}, "seebeck_coefficient_with_scattering_by_density_of_states_microvolt_per_K": {"300 K": [-373, -186, -52, null], "600 K": [-464, -269, -100, null], "900 K": [-516, -320, -138, null]}, "seebeck_coefficient_by_axis_microvolt_per_K": {"a": {"300 K": [-422, -230, -78, null], "600 K": [-512, -316, -138, null], "900 K": [-565, -368, -181, null]}, "c": {"300 K": [-422, -230, -78, null], "600 K": [-512, -316, -138, null], "900 K": [-566, -368, -182, null]}}, "conductivity_over_relaxation_time_1e18_per_ohm_m_s": {"300 K": [0.048, 0.48, 4.7, null], "600 K": [0.047, 0.47, 4.6, null], "900 K": [0.046, 0.46, 4.5, null]}, "conductivity_over_relaxation_time_by_axis_1e18_per_ohm_m_s": {"a": {"300 K": [0.049, 0.49, 4.8, null], "600 K": [0.048, 0.48, 4.7, null], "900 K": [0.047, 0.47, 4.6, null]}, "c": {"300 K": [0.047, 0.47, 4.6, null], "600 K": [0.046, 0.46, 4.5, null], "900 K": [0.045, 0.45, 4.4, null]}}, "fermi_level_above_the_conduction_band_bottom_eV": {"300 K": [-0.06, 0.01, 0.13, null], "600 K": [-0.18, -0.05, 0.11, null], "900 K": [-0.32, -0.13, 0.08, null]}, "conductivity_mass_in_electron_masses": {"300 K": [0.58, 0.58, 0.6, null], "600 K": [0.6, 0.6, 0.61, null], "900 K": [0.61, 0.61, 0.62, null]}, "seebeck_mass_in_electron_masses": {"300 K": [0.57, 0.57, 0.58, null], "600 K": [0.58, 0.58, 0.58, null], "900 K": [0.58, 0.58, 0.59, null]}, "highest_power_factor_over_relaxation_time_1e10_W_per_m_K2_s": {"300 K": 3.2, "600 K": 8.8, "900 K": 16}, "doping_at_that_power_factor_per_cm3": {"300 K": 4e+19, "600 K": 1e+20, "900 K": 2e+20}, "seebeck_coefficient_at_that_power_factor_microvolt_per_K": {"300 K": -129, "600 K": -133, "900 K": -136}, "gap_of_these_bands_eV": 6.05}, "structure": {"origin_choice": 2, "cell": {"a": 5.256, "c": 10.988}, "sites": [["Ca", "4a", 0, 0.25, 0.125], ["Zn", "4b", 0, 0.25, 0.625], ["F", "16f", 0.1795, 0.0095, 0.2857]], "relaxed_in": "r²SCAN", "starting_structure": "a measured one from the Crystallography Open Database"}, "ground_state": {"method": "r²SCAN", "program": "dft", "energy_above_hull_meV_per_atom": 13, "magnetic_order": "none"}, "notes_on_the_results": {"notes": ["The bands have a gap of 6.05 eV, against a gap of 6.05 eV without spin–orbit coupling.", "Within 0.3 eV of their bottom, the conduction bands have minima at Γ (one valley).", "A null Seebeck coefficient at one doping is where the Fermi level would lie over 0.5 eV beyond the gap, which wasn't calculated.", "The remaining notes are on the crystal's structure and ground state.", "Learned potentials relaxed some other structures of this formula and put them higher, and DFT didn't calculate them, so one may still be lower."], "on_the_method": {"known_error": "In our only tests with gaps over 1 eV in r²SCAN, on three oxides and TiCoSb, whose gaps reach 2.2 eV, it fell short of all 14 measured coefficients, typically by a third."}}, "run_times": {"this_property": ["r²SCAN+SOC single point with band energies, 3 runs (12 atoms, 75 k-points): from 10 s (bands at 18 k-points) to 23 s (bands at 52 k-points) on 16 vCPUs (AMD EPYC), summing to 44 s.", "BoltzTraP2, band interpolation and Boltzmann transport (12 atoms, 14 bands, 81 irreducible k-points): 9 s on 4 vCPUs (AMD EPYC).", "BoltzTraP2, band interpolation and search for valleys (12 atoms, 14 bands, 81 irreducible k-points): 4 s on 4 vCPUs (AMD EPYC).", "Together these used 13 vCPU-minutes."]}}